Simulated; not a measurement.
{"formula": "Ti2AuZn", "space_group": "Pmmm", "property": "Bader charges", "method": {"name": "r²SCAN, with Bader's analysis of the density", "program": "our DFT code", "known_error": "In our tests on over 100 crystals, our DFT code's and VASP's mean charges of an element differed by 0.01 e in the median, and by about 0.3 e at most, in perchlorates, where our DFT code's match a calculation with all the electrons."}, "notes": ["A Bader charge is not an oxidation state: in a salt it's usually smaller, and in an alloy it also counts how the atoms share the space.", "Our own script averages the atoms' charges, and gives any maximum of the density on a bond between two like atoms of a non-metal or metalloid to those atoms.", "Electrons between the atoms, as in an electride, count as an atom's unless the density has a maximum there.", "The values leave out spin–orbit coupling.", "The remaining notes are on the crystal's structure and ground state.", "r²SCAN can give a metal moments that are too large, or that the real one lacks, and can choose the wrong order."], "caution": "The crystal's structure or ground state is in some doubt; see the notes after the results.", "values": {"mean_charges_e": {"Ti": 1.16, "Au": -1.54, "Zn": -0.79}, "mean_basin_volumes_Å3": {"Ti": 11.6, "Au": 23.6, "Zn": 17.7}}, "structure": {"cell": {"a": 2.887, "b": 3.923, "c": 5.702}, "sites": [["Ti", "2q", 0, 0, 0.2577], ["Au", "1f", 0.5, 0.5, 0], ["Zn", "1h", 0.5, 0.5, 0.5]], "relaxed_in": "r²SCAN", "starting_structure": "a calculated one from the Alexandria database"}, "ground_state": {"method": "r²SCAN", "program": "our DFT code", "energy_above_hull_meV_per_atom": 27, "magnetic_order": "antiferromagnetic"}, "notes_on_the_results": {"notes": ["The remaining notes are on the crystal's structure and ground state.", "The crystal's relaxation began in space group P4/mmm with 4 atoms in the primitive cell, and didn't keep that symmetry.", "The pattern of the opposed spins is in doubt, since the order that was lowest in rougher runs seems to lack a change of structure by which the ground state gained.", "Against the structure on which the magnetic orders were first compared, the lowest one's relaxation strains the crystal by up to 17.6%."]}, "run_times": {"this_property": ["Our DFT code, r²SCAN single point with Bader charges (8 atoms, 1,728 k-points, spin-polarised): 57 s on 16 vCPUs (Intel Xeon)."]}}